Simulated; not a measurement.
{"formula": "C28H16Cu2F8N2O10", "space_group": "P-1", "property": "electric field gradients and quadrupole couplings", "method": {"name": "r²SCAN+rVV10", "program": "dft", "known_error": "In our tests on 74 crystals, none a known magnet or with a U, 83 quadrupole couplings lay typically 10% from the measured ones, but small ones can be far off, and in four salts with nearly degenerate d orbitals Fe's Mössbauer splittings were mostly 1.6 to 3 times too large."}, "notes": ["The gradients are for atoms at rest. Vzz is the tensor's principal value of largest size. A coupling is the size of eQVzz/h, for the isotope's tabulated quadrupole moment Q (Stone, IAEA, INDC(NDS)-0833, 2021). A site's number counts its element's sites in the structure's order.", "The gradients are those of the magnetic state, whose order, uneven filling of the orbitals or slight distortion can give a site a gradient or an asymmetry that the structure's symmetry forbids. Where it makes a site's atoms differ, the largest is given. An NQR line leaves out the hyperfine field of that order, which would split it.", "Our tests had no ²H, and no ¹⁴N in a molecule. Where water or a CH₃, NH₃ or NH₄ group turns, a measured coupling is an average, and can be far smaller.", "The remaining notes are on the crystal's structure and ground state.", "r²SCAN binds monovalent Cu in oxides too weakly against divalent Cu and the metal, by about 0.1 eV for each Cu atom in our test against measurement. So it makes Cu₂O unstable against CuO and Cu, though the real one is stable.", "Without a U, the gap in r²SCAN+rVV10 of a compound with moments on an open d shell can be several times too narrow.", "r²SCAN+rVV10 can choose the wrong magnetic order, or give one to a crystal that really has none."], "caution": "Some of these results are doubtful; see the notes after them.", "structure": {"cell": {"a": 7.213, "b": 8.361, "c": 11.758, "alpha": 100.68, "beta": 99.96, "gamma": 105.11}, "sites": [["N", "2i", 0.1335, 0.2524, 0.3117], ["H", "2i", 0.051, 0.9739, 0.8019], ["H", "2i", 0.0825, 0.8539, 0.9795], ["H", "2i", 0.047, 0.8376, 0.322], ["H", "2i", 0.0979, 0.3842, 0.9316], ["H", "2i", 0.2229, 0.5869, 0.0275], ["H", "2i", 0.2844, 0.903, 0.3575], ["H", "2i", 0.3036, 0.6261, 0.2428], ["H", "2i", 0.3179, 0.4879, 0.4109], ["Cu", "2i", 0.1612, 0.1419, 0.4468], ["C", "2i", 0.0068, 0.2268, 0.1056], ["C", "2i", 0.023, 0.159, 0.2041], ["C", "2i", 0.0955, 0.4742, 0.0113], ["C", "2i", 0.1085, 0.3974, 0.1162], ["C", "2i", 0.2195, 0.4157, 0.6591], ["C", "2i", 0.2199, 0.4932, 0.2284], ["C", "2i", 0.2301, 0.4172, 0.3232], ["C", "2i", 0.2949, 0.7261, 0.6467], ["C", "2i", 0.3156, 0.605, 0.7108], ["C", "2i", 0.3574, 0.0264, 0.6178], ["C", "2i", 0.3853, 0.9013, 0.6908], ["C", "2i", 0.4317, 0.6669, 0.8264], ["C", "2i", 0.4717, 0.1605, 0.1266], ["C", "2i", 0.4939, 0.0456, 0.195], ["O", "2i", 0.1348, 0.3316, 0.7218], ["O", "2i", 0.1652, 0.9383, 0.3327], ["O", "2i", 0.1791, 0.0113, 0.5695], ["O", "2i", 0.2387, 0.3643, 0.5546], ["O", "2i", 0.5033, 0.1342, 0.6061], ["F", "2i", 0.1806, 0.6725, 0.5365], ["F", "2i", 0.3573, 0.1056, 0.0162], ["F", "2i", 0.3998, 0.8804, 0.1467], ["F", "2i", 0.4597, 0.5612, 0.8947]], "relaxed_in": "r²SCAN+rVV10", "starting_structure": "a measured one from the Crystallography Open Database"}, "values": {"sites": {"N": {"Vzz_1e21_V_per_m2": -5.21, "asymmetry": 0.05, "isotope": "14N", "quadrupole_coupling_size_MHz": 2.57, "highest_NQR_line_MHz": 1.96}, "H1": {"Vzz_1e21_V_per_m2": 2.82, "asymmetry": 0.08, "isotope": "2H", "quadrupole_coupling_size_MHz": 0.195, "highest_NQR_line_MHz": 0.15}, "H2": {"Vzz_1e21_V_per_m2": 2.88, "asymmetry": 0.06, "isotope": "2H", "quadrupole_coupling_size_MHz": 0.199, "highest_NQR_line_MHz": 0.152}, "H3": {"Vzz_1e21_V_per_m2": 2.66, "asymmetry": 0.12, "isotope": "2H", "quadrupole_coupling_size_MHz": 0.184, "highest_NQR_line_MHz": 0.144}, "H4": {"Vzz_1e21_V_per_m2": 2.65, "asymmetry": 0.03, "isotope": "2H", "quadrupole_coupling_size_MHz": 0.183, "highest_NQR_line_MHz": 0.139}, "H5": {"Vzz_1e21_V_per_m2": 2.76, "asymmetry": 0.04, "isotope": "2H", "quadrupole_coupling_size_MHz": 0.19, "highest_NQR_line_MHz": 0.145}, "H6": {"Vzz_1e21_V_per_m2": 2.84, "asymmetry": 0.12, "isotope": "2H", "quadrupole_coupling_size_MHz": 0.196, "highest_NQR_line_MHz": 0.153}, "H7": {"Vzz_1e21_V_per_m2": 2.81, "asymmetry": 0.05, "isotope": "2H", "quadrupole_coupling_size_MHz": 0.194, "highest_NQR_line_MHz": 0.148}, "H8": {"Vzz_1e21_V_per_m2": 2.81, "asymmetry": 0.06, "isotope": "2H", "quadrupole_coupling_size_MHz": 0.194, "highest_NQR_line_MHz": 0.149}, "Cu": {"Vzz_1e21_V_per_m2": -9.58, "asymmetry": 0.04, "Vzz_axis": "at 79° to its shortest bond (to O)", "isotope": "63Cu", "quadrupole_coupling_size_MHz": 50.9, "highest_NQR_line_MHz": 25.5}, "C1": {"Vzz_1e21_V_per_m2": 2.67, "asymmetry": 0.09}, "C2": {"Vzz_1e21_V_per_m2": 2.92, "asymmetry": 0.93}, "C3": {"Vzz_1e21_V_per_m2": -1.11, "asymmetry": 0.79}, "C4": {"Vzz_1e21_V_per_m2": 4.13, "asymmetry": 0.13}, "C5": {"Vzz_1e21_V_per_m2": 3.06, "asymmetry": 0.24}, "C6": {"Vzz_1e21_V_per_m2": 2.93, "asymmetry": 0.04}, "C7": {"Vzz_1e21_V_per_m2": 3.33, "asymmetry": 0.94}, "C8": {"Vzz_1e21_V_per_m2": -3.69, "asymmetry": 0.89}, "C9": {"Vzz_1e21_V_per_m2": 1.0, "asymmetry": 0.13}, "C10": {"Vzz_1e21_V_per_m2": 3.16, "asymmetry": 0.26}, "C11": {"Vzz_1e21_V_per_m2": 0.73, "asymmetry": 0.41}, "C12": {"Vzz_1e21_V_per_m2": -3.6, "asymmetry": 1.0}, "C13": {"Vzz_1e21_V_per_m2": 4.47, "asymmetry": 0.35}, "C14": {"Vzz_1e21_V_per_m2": 3.83, "asymmetry": 0.89}, "O1": {"Vzz_1e21_V_per_m2": -13.4, "asymmetry": 0.41, "isotope": "17O", "quadrupole_coupling_size_MHz": 8.29, "highest_NQR_line_MHz": 2.41}, "O2": {"Vzz_1e21_V_per_m2": -11.6, "asymmetry": 0.62, "isotope": "17O", "quadrupole_coupling_size_MHz": 7.17, "highest_NQR_line_MHz": 2.02}, "O3": {"Vzz_1e21_V_per_m2": 10.1, "asymmetry": 0.59, "isotope": "17O", "quadrupole_coupling_size_MHz": 6.24, "highest_NQR_line_MHz": 1.77}, "O4": {"Vzz_1e21_V_per_m2": 11.1, "asymmetry": 0.82, "isotope": "17O", "quadrupole_coupling_size_MHz": 6.87, "highest_NQR_line_MHz": 1.87}, "O5": {"Vzz_1e21_V_per_m2": -12.6, "asymmetry": 0.45, "isotope": "17O", "quadrupole_coupling_size_MHz": 7.78, "highest_NQR_line_MHz": 2.25}, "F1": {"Vzz_1e21_V_per_m2": 28.3, "asymmetry": 0.21}, "F2": {"Vzz_1e21_V_per_m2": 29.0, "asymmetry": 0.11}, "F3": {"Vzz_1e21_V_per_m2": 28.4, "asymmetry": 0.16}, "F4": {"Vzz_1e21_V_per_m2": 28.5, "asymmetry": 0.2}}}, "ground_state": {"method": "r²SCAN+rVV10", "program": "dft", "energy_above_hull_meV_per_atom": 275, "magnetic_order": "ferromagnetic", "kind_of_order_is_decided_in_this_method": false}, "notes_on_the_results": {"notes": ["By Löwdin's projections, Cu's d orbitals hold 9.29 electrons, and dxy + dx²−y² − (dxz + dyz)/2 − dz² is −0.60, with z along the axis of Vzz. These counts move charge from anions to cations, so they compare only between sites with like neighbours, and to about 0.03 electron. A positive imbalance makes Vzz more positive, but uneven p orbitals, which aren't counted, often outweigh it.", "Where the asymmetry is near 1, Vzz's sign and axis say little.", "The remaining notes are on the crystal's structure and ground state.", "Its volume ends 5% smaller than in the measured structure from which it began. The calculation leaves out thermal and zero-point expansion.", "The magnetic order is undecided, since the lowest states are too close to rank with confidence.", "The gap depends on the order: in r²SCAN+rVV10 and on the same k-points, another state, with opposed spins and no net moment, has a gap that is 0.05 eV wider."]}, "run_times": {"this_property": ["r²SCAN+rVV10 single point with electric field gradients (66 atoms, 60 k-points, spin-polarised): 3.2 min on 16 vCPUs (Intel Xeon).", "r²SCAN+rVV10 single point (66 atoms, 60 k-points, spin-polarised): 4.1 min on 16 vCPUs (Intel Xeon).", "Together these used 1.9 vCPU-hours."]}}